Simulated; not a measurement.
{"formula": "TiGeO3", "space_group": "I4/m", "property": "lattice thermal conductivity", "of": {"temperature_K": 300}, "method": {"name": "harmonic phonons by finite displacements in r²SCAN+U+rVV10", "program": "Our DFT code for the forces and phonopy 4.13 for the interpolation, with our own scripts for the force constants and sums", "known_error": "In our tests of r²SCAN, 11 of 136 crystals with a measured structure had an imaginary mode, and in 7 crystals whose lowest mode was at 20i to 73i cm⁻¹, VASP's lay within 9 cm⁻¹ of it."}, "notes": ["The remaining notes are on the crystal's structure and ground state.", "In our tests on oxides, the gap in r²SCAN with a U missed measured ones by 0.5 eV on average, and was about as often too wide as too narrow."], "caution": "Some of these results are doubtful; see the notes after them.", "values": {"conductivity_W_per_m_K": null}, "structure": {"cell": {"a": 12.173, "c": 3.691}, "sites": [["Ti", "8h", 0.0351, 0.3535, 0], ["Ge", "8h", 0.3118, 0.3607, 0], ["O", "8h", 0.0547, 0.763, 0], ["O", "8h", 0.1048, 0.5259, 0], ["O", "8h", 0.1744, 0.2959, 0]], "relaxed_in": "r²SCAN+U+rVV10 (U = 1.4 eV on Ti)", "starting_structure": "a guess, made by putting other elements into another crystal's structure, and relaxing or resizing it with learned potentials"}, "ground_state": {"method": "r²SCAN+U+rVV10", "program": "our DFT code", "energy_above_hull_meV_per_atom": 195, "magnetic_order": "none"}, "notes_on_the_results": {"notes": ["No conductivity was calculated, since the Boltzmann equation needs every phonon to be real.", "There are imaginary modes at 4 of the 4 wavevectors that were calculated. The lowest calculated mode is 177i cm⁻¹ at Γ. It has 47% of its kinetic energy on Ge and 47% on O, and moves the atoms mostly along c. O moves furthest. So the crystal would distort at 0 K, unless zero-point motion prevents it. Heat can make such a structure stable, which harmonic phonons can't show.", "The remaining notes are on the crystal's structure and ground state.", "Another structure of this formula, one from the Materials Project in space group R-3, lies 76 meV per atom below the crystal."]}, "run_times": {"this_property": ["Our DFT code, r²SCAN+U+rVV10 single point (20 atoms, 96 k-points): 26 s on 4 vCPUs (AMD EPYC).", "Our DFT code, r²SCAN+U+rVV10 single point, 80 runs: from 16 s (20 atoms, 96 k-points) to 42 s (40 atoms, 48 k-points) on 16 vCPUs (AMD EPYC), summing to 43 min.", "Our DFT code, r²SCAN+U DFPT permittivity and Born charges with their ground state (20 atoms, 81 k-points, further k-points of its own for the field's response): 38 s on 16 vCPUs (AMD EPYC).", "phonopy, phonon spectrum and thermal properties from given force constants (20 atoms): 23 s on 4 vCPUs (Intel Xeon).", "phonopy, phonon density of states from given force constants (20 atoms): 9 s on 4 vCPUs (Intel Xeon).", "Together these used 12 vCPU-hours."]}}